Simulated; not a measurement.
{"formula": "Bi2ScGaO6", "space_group": "P2_1/c", "property": "band gap under pressure", "method": {"name": "r²SCAN, from cells of slightly less and more volume with the shape and atoms relaxed, at 0 K", "program": "dft", "known_error": "In our tests of r²SCAN on nine mostly stiff crystals without moments, the gap's dE/d ln V was on average 1.0 eV from the measured one and its dE/dP 7 meV per GPa, though a soft crystal's error per GPa can be many times that."}, "notes": ["The slopes leave out spin–orbit coupling, which can change them.", "The remaining notes are on the crystal's structure and ground state.", "With spin–orbit coupling a gap in r²SCAN is usually too narrow, so it needn't be nearer the real one than the gap without."], "caution": "Some of these results are doubtful; see the notes after them.", "values": {"gap_slope_with_pressure_meV_per_GPa": 2.8, "gap_slope_with_log_volume_eV": -0.5, "least_direct_gap_slope_with_log_volume_eV": -1.77, "hydrostatic_bulk_modulus_GPa": 176}, "structure": {"cell": {"a": 5.471, "b": 5.72, "c": 9.592, "beta": 124.7}, "sites": [["Bi", "4e", 0.2405, 0.0448, 0.749], ["Sc", "2a", 0, 0, 0], ["Ga", "2d", 0.5, 0, 0.5], ["O", "4e", 0.1511, 0.1905, 0.4528], ["O", "4e", 0.2667, 0.7036, 0.4514], ["O", "4e", 0.3575, 0.0289, 0.2571]], "relaxed_in": "r²SCAN", "starting_structure": "a calculated one from the Alexandria database"}, "ground_state": {"method": "r²SCAN", "program": "dft", "energy_above_hull_meV_per_atom": 57, "band_gap_eV": 3.23, "band_gap_with_spin_orbit_eV": 2.65, "magnetic_order": "none"}, "notes_on_the_results": {"notes": ["With 2% less and more volume (steps of 0.02 in ln V), and the shape and atoms relaxed, the pressure changes by +3.69 and −3.36 GPa, which is a bulk modulus of 176 GPa. Each 1% of volume changes a by 0.30%, b by 0.36% and c by 0.33%, and the angles too.", "The r²SCAN gap changes by +9 meV when squeezed and by −11 meV when stretched, so dE/d ln V is −0.50 eV and dE/dP is 2.8 meV per GPa.", "The least direct gap changes by +34 meV when squeezed and by −37 meV when stretched, so its dE/d ln V is −1.77 eV and its dE/dP is 10.0 meV per GPa.", "A slope of under 1 eV in the volume is within the method's error, so even its sign is unsure.", "The remaining notes are on the crystal's structure and ground state.", "Without spin–orbit coupling, a wide gap in r²SCAN of an oxide of Bi is typically within about 10% of the measured edge of absorption."]}, "run_times": {"this_property": ["r²SCAN relaxation in a fixed cell, 9 runs (20 atoms, 150 k-points): from 9 s (1 step) to 48 s (5 steps) on 16 vCPUs, summing to 3.4 min.", "r²SCAN single point with band energies, 3 runs (20 atoms, 36 k-points): from 6 s (bands at 49 k-points) to 9 s (bands at 58 k-points) on 16 vCPUs (AMD EPYC), summing to 23 s.", "Together these used 61 vCPU-minutes."]}}